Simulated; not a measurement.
{"formula": "Ag3PuF8", "space_group": "C2/m", "property": "electric field gradients and quadrupole couplings", "method": {"name": "r²SCAN+U (U = 1 eV on Pu)", "program": "dft", "known_error": "In our tests on 74 crystals, none a known magnet or with a U, 83 quadrupole couplings lay typically 10% from the measured ones, but small ones can be far off, and in four salts with nearly degenerate d orbitals Fe's Mössbauer splittings were mostly 1.6 to 3 times too large."}, "notes": ["The gradients are for atoms at rest. Vzz is the tensor's principal value of largest size. A site's number counts its element's sites in the structure's order.", "Spin–orbit coupling is left out, which can move the gradients at and beside Pu. In our tests it moved some heavy elements' by next to nothing, and Bi's in Bi₂Se₃ by over half.", "The gradients are those of the magnetic state, whose order, uneven filling of the orbitals or slight distortion can give a site a gradient or an asymmetry that the structure's symmetry forbids. Where it makes a site's atoms differ, the largest is given.", "The remaining notes are on the crystal's structure and ground state.", "r²SCAN+U can choose the wrong magnetic order, or give one to a crystal that really has none."], "caution": "Some of these results are doubtful; see the notes after them.", "values": {"sites": {"Ag1": {"Vzz_1e21_V_per_m2": 12.1, "asymmetry": 0.56, "Vzz_axis": "towards a neighbouring F"}, "Ag2": {"Vzz_1e21_V_per_m2": 3.6, "asymmetry": 0.61, "Vzz_axis": "along b"}, "Pu": {"Vzz_1e21_V_per_m2": null}, "F1": {"Vzz_1e21_V_per_m2": 6.29, "asymmetry": 0.57}, "F2": {"Vzz_1e21_V_per_m2": 3.89, "asymmetry": 0.57}, "F3": {"Vzz_1e21_V_per_m2": 3.56, "asymmetry": 0.58}}}, "structure": {"cell": {"a": 7.835, "b": 7.807, "c": 6.734, "beta": 123.16}, "sites": [["Ag", "2a", 0, 0, 0], ["Ag", "4h", 0, 0.2434, 0.5], ["Pu", "2b", 0, 0.5, 0], ["F", "4i", 0.1342, 0, 0.7874], ["F", "4i", 0.3967, 0, 0.2482], ["F", "8j", 0.125, 0.2658, 0.2281]], "relaxed_in": "r²SCAN+U (U = 1 eV on Pu)", "starting_structure": "a guess, made by putting other elements into another crystal's structure, and relaxing or resizing it with learned potentials"}, "ground_state": {"method": "r²SCAN+U", "program": "dft", "energy_above_hull_meV_per_atom": 20, "magnetic_order": "ferrimagnetic"}, "notes_on_the_results": {"notes": ["In 10²¹ V/m², Vzz comes out as +36.5 (asymmetry 0.08) at Pu. That isn't given as a value, since the f shell may be partly filled, and this calculation can't be relied on for which of its orbitals are filled.", "By Löwdin's projections, Ag1's d orbitals hold 9.57 electrons, and dxy + dx²−y² − (dxz + dyz)/2 − dz² is +0.38, with z along the axis of Vzz; Ag2's d orbitals hold 9.83 electrons, and dxy + dx²−y² − (dxz + dyz)/2 − dz² is +0.05, with z along the axis of Vzz. These counts move charge from anions to cations, so they compare only between sites with like neighbours, and to about 0.03 electron. A positive imbalance makes Vzz more positive, but uneven p orbitals, which aren't counted, often outweigh it.", "At F1, F2 and F3, a coarser mesh of k-points may change the gradient by up to a quarter, or by 0.04 × 10²¹ V/m² where it is small.", "The remaining notes are on the crystal's structure and ground state.", "The crystal's relaxation began in space group I4/mmm with 12 atoms in the primitive cell, and didn't keep that symmetry.", "The ground state's moments on plutonium are the spins alone, without the orbital moments that spin–orbit coupling brings. The real moments on plutonium, and their order, may be quite different, or they may vanish.", "The electrons with a U may settle in several states, and this is the lowest that a search found in this cell. An order of f orbitals can distort a crystal far more here than it really does.", "The ground state's Fermi level lies about 0.2 eV below a gap of about 1.3 eV, with 1 hole between them for every 12 atoms.", "The crystal comes out as a metal with its U, which suits insulators: a U favours moments, and an order of charges or orbitals that would open a gap can be missed."]}, "run_times": {"this_property": ["r²SCAN+U single point with electric field gradients, 2 runs (12 atoms, spin-polarised): 90 s (567 k-points) and 3.5 min (1,024 k-points) on 16 vCPUs (Intel Xeon).", "r²SCAN+U single point (12 atoms, 600 k-points, spin-polarised): 2.2 min on 16 vCPUs (Intel Xeon).", "Together these used 1.9 vCPU-hours."]}}